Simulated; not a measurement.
{"series": "Knocking Cl, kicked with any ligands of its own, off bare Mo(100), along the normal, after a modification (added Cl)", "what_changes": "the coverage, and with it the site", "about": "These values are gathered from the members' own records, and the series may have further members that aren't given here. A pair of members is compared in the methods that have both. The methods disagree on it if two put it in opposite orders, each by more than any stated margin, and it's otherwise too close to tell if one is within that margin. Signs are counted likewise. A percentage is null where the mean size is within the margin. Agreement between methods doesn't show that they're right.", "quantities": [{"quantity": "the least kick that takes it off, in eV", "methods_and_checks": ["Molecular dynamics in r²SCAN in VASP, on few k-points, with each threshold found to within 3%. Where surfaces are compared, each has one site, chosen for its few bonds to the host, and beside a foreign atom if any is. It needn't be the easiest site. A group's atoms all get the same velocity, and the threshold for a recoil of just one of them could be quite different. A sample was searched again in other functionals. Three thresholds in r²SCAN were checked against electron-beam damage. A threshold's largest part is the energy to free an atom, which was checked by 24 elements' cohesive energies, without zero-point or spin–orbit terms. In r²SCAN those are a mean of 0.36 eV (6%) off, and the differences between elements 0.51 eV (25%), of which 94% have the right sign. The three thresholds meet the marks that were set beforehand, but those differences miss theirs, of 20%, so a comparison between elemental solids is rough."], "members": [{"member": "1 in the cell, or 1.3 per nm²: Cl from atom 56, with 2 bonds to Mo", "note": "Its own record lists doubts.", "r²SCAN": 4.74}, {"member": "2 in the cell, or 2.5 per nm²: Cl from atom 36, with 2 bonds to Mo", "note": "Its own record lists doubts.", "r²SCAN": 4.82}, {"member": "4 in the cell, or 5.1 per nm²: Cl from atom 56, with 2 bonds to Mo", "note": "Its own record lists doubts.", "r²SCAN": 4.76}, {"member": "6 in the cell, or 7.6 per nm²: Cl from atom 60, with 2 bonds to Mo", "r²SCAN": 4.52}, {"member": "8 in the cell, or 10.1 per nm²: Cl from atom 26, with 2 bonds to Mo", "note": "Its own record lists doubts.", "r²SCAN": 3.79}, {"member": "12 in the cell, or 15.2 per nm²: Cl from atom 61, with 1 bond to Mo", "note": "Every kick down to 2.722 eV took the Cl off, the weaker ones as MoCl₄. The three under that, down to 2.139 eV, were stopped as the Cl swung back, though that whole molecule was still rising, with 0.3 eV or more, so it would probably have left too. No weaker kick was tried."}, {"member": "16 in the cell, or 20.2 per nm²: Cl from atom 40, with 1 bond to Mo", "note": "It probably has to squeeze past another atom.", "r²SCAN": 5.29}]}, {"quantity": "the frozen removal energy, in eV", "methods_and_checks": ["In VASP, on few k-points. The energy to take the kicked atoms far away with every atom frozen, theirs and the slab's, as single points on the r²SCAN structure. The slab and the free atoms are each neutral, and each the lowest that a few starting spins led to. The other methods start from r²SCAN's electronic states, and only rVV10 has long-range dispersion. Nothing relaxes, so it's more than a desorption energy. It can't be measured."], "members": [{"member": "1 in the cell, or 1.3 per nm²: Cl from atom 56, with 2 bonds to Mo", "note": "Its own record lists doubts.", "r²SCAN": 4.64, "r²SCAN+rVV10": 4.77, "PBEsol": 4.84, "RPBE": 4.19}, {"member": "2 in the cell, or 2.5 per nm²: Cl from atom 36, with 2 bonds to Mo", "note": "Its own record lists doubts.", "r²SCAN": 4.7, "r²SCAN+rVV10": 4.84, "PBEsol": 4.9, "RPBE": 4.24}, {"member": "4 in the cell, or 5.1 per nm²: Cl from atom 56, with 2 bonds to Mo", "note": "Its own record lists doubts.", "r²SCAN": 4.64, "r²SCAN+rVV10": 4.8, "PBEsol": 4.83, "RPBE": 4.17}, {"member": "6 in the cell, or 7.6 per nm²: Cl from atom 60, with 2 bonds to Mo", "r²SCAN": 4.4, "r²SCAN+rVV10": 4.61, "PBEsol": 4.67, "RPBE": 3.82}, {"member": "8 in the cell, or 10.1 per nm²: Cl from atom 26, with 2 bonds to Mo", "note": "Its own record lists doubts.", "r²SCAN": 3.86, "r²SCAN+rVV10": 4.1, "PBEsol": 4.21, "RPBE": 3.21}, {"member": "12 in the cell, or 15.2 per nm²: Cl from atom 61, with 1 bond to Mo", "r²SCAN": 3.85, "r²SCAN+rVV10": 3.93, "PBEsol": 4.23, "RPBE": 3.63}, {"member": "16 in the cell, or 20.2 per nm²: Cl from atom 40, with 1 bond to Mo", "r²SCAN": 3.7, "r²SCAN+rVV10": 3.94, "PBEsol": 4.1, "RPBE": 3.23}], "agreement": {"margin": 0.1, "all methods": {"on_each_member's_sign": {"agree": 7, "disagree": 0}, "on_each_pair's_order": {"agree": 15, "disagree": 1, "too_close_to_tell": 5}}, "r²SCAN+rVV10 against r²SCAN": {"on_each_member's_sign": {"agree": 7, "disagree": 0}, "on_each_pair's_order": {"agree": 16, "disagree": 0, "too_close_to_tell": 5}, "mean_difference": 0.171, "mean_absolute_difference_as_percent_of_the_mean_size": 4.0, "mean_absolute_difference_in_changes_between_members_as_percent_of_their_mean_size": 14.4}, "PBEsol against r²SCAN": {"on_each_member's_sign": {"agree": 7, "disagree": 0}, "on_each_pair's_order": {"agree": 17, "disagree": 0, "too_close_to_tell": 4}, "mean_difference": 0.284, "mean_absolute_difference_as_percent_of_the_mean_size": 6.7, "mean_absolute_difference_in_changes_between_members_as_percent_of_their_mean_size": 21.3}, "RPBE against r²SCAN": {"on_each_member's_sign": {"agree": 7, "disagree": 0}, "on_each_pair's_order": {"agree": 16, "disagree": 0, "too_close_to_tell": 5}, "mean_difference": -0.471, "mean_absolute_difference_as_percent_of_the_mean_size": 11.1, "mean_absolute_difference_in_changes_between_members_as_percent_of_their_mean_size": 29.1}}}]}